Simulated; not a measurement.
{"formula": "BiSn4TeSe2", "space_group": "P2/m", "property": "electric field gradients and quadrupole couplings", "method": {"name": "r²SCAN+rVV10", "program": "dft", "known_error": "In our tests on 74 crystals, 83 quadrupole couplings of various elements lay typically 10% from the measured ones, and within 25% four times in five, though small ones can be far off."}, "notes": ["The gradients are for atoms at rest. Vzz is the tensor's principal value of largest size. A coupling is the size of eQVzz/h, for the isotope's tabulated quadrupole moment Q (Stone, IAEA, INDC(NDS)-0833, 2021, and for Bi arXiv:2503.19488). A site's number counts its element's sites in the structure's order. The gradients are calculated with harder PAW data than usual, which can change the gradients at elements other than Bi by about a tenth.", "Spin–orbit coupling is left out, which can move the gradients at and beside Bi, Sn and Te. In our tests it moved some heavy elements' by next to nothing, and Bi's in Bi₂Se₃ by over half."], "caution": "Some of these results are doubtful; see the notes after them.", "structure": {"cell": {"a": 7.467, "b": 4.322, "c": 7.547, "beta": 109.17}, "sites": [["Bi", "1a", 0, 0, 0], ["Sn", "2m", 0.2653, 0, 0.7567], ["Sn", "2n", 0.2611, 0.5, 0.2504], ["Te", "1f", 0, 0.5, 0.5], ["Se", "1e", 0.5, 0.5, 0], ["Se", "1g", 0.5, 0, 0.5]], "relaxed_in": "r²SCAN+rVV10", "starting_structure": "a calculated one from the Alexandria database"}, "values": {"sites": {"Bi": {"Vzz_1e21_V_per_m2": 7.77, "asymmetry": 0.92, "Vzz_axis": "at 48° to its shortest bond (to Sn)", "isotope": "209Bi", "quadrupole_coupling_size_MHz": 79.3, "highest_NQR_line_MHz": 12.3}, "Sn1": {"Vzz_1e21_V_per_m2": -9.12, "asymmetry": 0.01}, "Sn2": {"Vzz_1e21_V_per_m2": 7.91, "asymmetry": 0.13}, "Te": {"Vzz_1e21_V_per_m2": 5.85, "asymmetry": 0.22}, "Se1": {"Vzz_1e21_V_per_m2": -4.35, "asymmetry": 0.35}, "Se2": {"Vzz_1e21_V_per_m2": -4.13, "asymmetry": 0.65}}}, "ground_state": {"method": "r²SCAN+rVV10", "program": "dft", "energy_above_hull_meV_per_atom": 95, "magnetic_order": "none"}, "notes_on_the_results": {"notes": ["At Bi, a coarser mesh of k-points changes the gradient by 7%.", "By Löwdin's projections, Bi's p orbital along the axis of Vzz holds 1.11 electrons, and the two across it 1.14 each on average. These counts move charge from anions to cations, so they compare only between sites with like neighbours, and to about 0.03 electron. In our tests an imbalance of under 0.2 electron followed the gradient poorly.", "At Sn1, Sn2, Te, Se1 and Se2, a coarser mesh of k-points may change the gradient by up to a quarter, or by 0.04 × 10²¹ V/m² where it is small.", "Where the asymmetry is near 1, Vzz's sign and axis say little."]}, "run_times": {"this_property": ["r²SCAN+rVV10 single point with electric field gradients, 2 runs (8 atoms, 800 eV cutoff): 61 s (864 k-points) and 1.8 min (1,760 k-points) on 16 vCPUs (AMD EPYC).", "r²SCAN+rVV10 single point (8 atoms, 384 k-points): 18 s on 16 vCPUs (AMD EPYC).", "Together these used 50 vCPU-minutes."]}}